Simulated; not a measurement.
{"formula": "La2MnIr4Ga3", "space_group": "P-4m2", "property": "orbital make-up of the electronic states", "method": {"name": "r²SCAN, with Löwdin's projections of the states", "program": "our DFT code", "known_error": "In our tests on 61 crystals, our DFT code and VASP agreed within 0.05 eV on a centre and 1 point on a share nine times in ten, but another choice of orbitals often changes a share by 10 to 60% of itself, and typically moves a centre by 0.1 eV, or by 0.3 for an early metal's d and 0.7 for a metal's p."}, "notes": ["Our DFT code projects the states on free atoms' orbitals, made orthogonal by Löwdin's method, and our own script averages over energy, so counts and shares are approximate.", "A shell's centre is the mean energy of the middle 80% of its filled states, over all its element's atoms, and its marks are the means around their 10% and 90% points. Its count includes its share of the bonds, so a formally empty shell has one too.", "Energies are from the Fermi level, and states are counted down to −12 eV, or −17 for La 5d, Ga 4s and Ga 4p. A shell may have gaps between its marks, so its centre is a mean and needn't be a level. Weight in a distant band can pull a mark far out, and the centre too.", "Densities of states are of both spins, and are converged to about 5%, except beside narrow peaks and in dips. Those at the Fermi level are averaged over about 0.1 eV, so beside a steep edge they take in its tail.", "The rest of the states lies in shells that aren't named, such as most elements' outer s, or in no orbital, as between the atoms. Most metals' empty p shells aren't projected on, so their neighbours' counts and shares take in part of that weight.", "The d shell of La is wide enough to take in part of the neighbours' states, so its weight in the filled states and at the Fermi level can be too high.", "The f shell of La is empty in the free atom, so its count is mixed in from other states, and its weight in the filled states and at the Fermi level depends much on the projection.", "These states are calculated without spin–orbit coupling, which would split Ir 5d.", "The remaining notes are on the crystal's structure and ground state.", "r²SCAN can give a metal moments that are too large, or that the real one lacks, and can choose the wrong order."], "values": {"filled_shells": {"La 5d": {"electrons_per_atom": 2.0, "centre_eV": -2.95, "lower_mark_eV": -6.8, "upper_mark_eV": -0.5}, "La 4f": {"electrons_per_atom": 0.2, "centre_eV": -2.03, "lower_mark_eV": -4.3, "upper_mark_eV": -0.4}, "Mn 3d": {"electrons_per_atom": 5.5, "centre_eV": -3.09, "lower_mark_eV": -4.4, "upper_mark_eV": -1.3}, "Ir 5d": {"electrons_per_atom": 8.1, "centre_eV": -2.62, "lower_mark_eV": -4.4, "upper_mark_eV": -1.2}, "Ga 4s": {"electrons_per_atom": 1.2, "centre_eV": -7.15, "lower_mark_eV": -8.5, "upper_mark_eV": -2.6}, "Ga 4p": {"electrons_per_atom": 2.2, "centre_eV": -3.35, "lower_mark_eV": -5.9, "upper_mark_eV": -0.7}}, "states_at_the_fermi_level_per_eV_per_atom": 0.36, "mean_states_per_eV_per_atom_in_ranges_from_the_fermi_level": {"−1.5 to 0 eV": 0.62, "−0.3 to 0 eV": 0.41, "0 to 0.3 eV": 0.44, "0 to 1.5 eV": 0.56}, "shares_at_the_fermi_level_percent": {"Ir 5d": 30, "Ga 4p": 23, "La 5d": 23, "Mn 3d": 5, "Ga 4s": 4, "La 4f": 3, "the rest": 11}, "states_at_the_fermi_level_per_eV_per_atom_of_its_element": {"La 5d": 0.42, "La 4f": 0.046, "Mn 3d": 0.2, "Ir 5d": 0.27, "Ga 4s": 0.051, "Ga 4p": 0.28}}, "structure": {"cell": {"a": 4.282, "c": 10.321}, "sites": [["La", "2g", 0, 0.5, 0.2611], ["Mn", "1a", 0, 0, 0], ["Ir", "1c", 0.5, 0.5, 0.5], ["Ir", "1d", 0, 0, 0.5], ["Ir", "2g", 0, 0.5, 0.8674], ["Ga", "1b", 0.5, 0.5, 0], ["Ga", "2g", 0, 0.5, 0.6231]], "relaxed_in": "r²SCAN", "starting_structure": "a calculated one from the Alexandria database"}, "ground_state": {"method": "r²SCAN", "program": "our DFT code", "energy_above_hull_meV_per_atom": 0, "magnetic_order": "antiferromagnetic"}, "notes_on_the_results": {"notes": ["Within 1.5 eV of the Fermi level the density of states, per eV and atom and averaged over about 0.1 eV, is highest (1.16) at −1.30 eV. Within 1.5 eV of the Fermi level it is lowest (0.36) at the Fermi level."]}, "run_times": {"this_property": ["Our DFT code, r²SCAN single point with density of states (20 atoms, 144 k-points, 847-point k-mesh for the density of states, spin-polarised): 4.9 min on 16 vCPUs (Intel Xeon)."]}}